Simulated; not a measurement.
{"formula": "Ta2V3Si", "space_group": "P6_3/mmc", "property": "vacancy", "of": {"defect": "Si vacancy", "ends_as": "V on Si's site beside a vacancy of V", "charge": 0}, "method": {"name": "r²SCAN supercell, relaxed in a fixed cell", "program": "dft", "known_error": "In 25 pure metals the vacancy's energy was 0.3 eV from the measured one on average and up to 1.1 eV off; no alloy or metallic compound was checked, and of magnetic compounds only two oxides, whose O vacancies were 0.3 and 0.9 eV too high."}, "notes": ["It is in a supercell of 48 atoms that repeats every 9.7 Å.", "In the compound the chemical potential of Si is at most its element's, and wherever it is lower, the vacancy costs less by as much.", "The values leave out spin–orbit coupling."], "structure": {"cell": {"a": 4.915, "c": 8.349}, "sites": [["Ta", "4f", "1/3", "2/3", 0.0616], ["V", "6h", 0.8292, 0.6584, 0.25], ["Si", "2a", 0, 0, 0]], "relaxed_in": "r²SCAN", "starting_structure": "a calculated one from the Materials Project"}, "values": {"formation_energy_with_its_atom_put_in_its_element_eV": 3.85, "the_same_with_no_atom_moved_eV": 4.6, "element_as": "Si (space group Fd-3m)", "change_of_net_moment_muB": 0.0}, "ground_state": {"method": "r²SCAN", "program": "dft", "energy_above_hull_meV_per_atom": 36, "magnetic_order": "none"}, "notes_on_the_results": {"notes": ["Relaxing moves the nearest atoms: 6 V by up to 2.42 Å inwards; 6 Ta by between 0.07 Å inwards and 0.07 Å outwards. One V atom moves into the empty site and leaves its own, so the defect is an antisite beside a vacancy of V. The distances that shorten by 0.4 Å or more, to under 3.6 Å, are 2 V–V from 4.42 to 2.56 Å, 1 V–V from 5.09 to 2.62 Å and 3 Ta–V from 4.58 to 2.93 Å.", "A learned potential (PET-OMat) gave DFT its first guess. It also pushed the atoms around this vacancy to look for other minima, and the lowest that it reached in that way led DFT to the form that counts. Such a search can miss a still lower one. Also relaxed: the same site from its first guess, 0.30 eV higher (its largest move is V's 0.11 Å). That comparison is only on the relaxation's coarser k-points."]}, "run_times": {"this_property": ["The learned potential PET-OMat, relaxations of a supercell with a vacancy (47 atoms, 1 defect position): 28 s on 16 vCPUs (AMD EPYC).", "r²SCAN relaxation in a fixed cell, 3 runs (3×3×3 k-mesh, 5 steps): from 27 s (47 atoms) to 67 s (48 atoms) on 16 vCPUs (AMD EPYC), summing to 2.5 min.", "r²SCAN single point, 5 runs (47 atoms): from 42 s (3×3×3 k-mesh, spin-polarised) to 3.2 min (6×6×6 k-mesh) on 16 vCPUs (AMD EPYC), summing to 9.2 min.", "r²SCAN single point, 3 runs: from 10 s (12 atoms, 108 k-points) to 3.9 min (47 atoms, 3×3×3 k-mesh) on 4 vCPUs (AMD EPYC), summing to 4.4 min.", "Together these used 3.5 vCPU-hours.", "Its runs, timed or not, include those on the perfect crystal, but not any shared ones behind its element's energy."]}}